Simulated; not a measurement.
{"formula": "CdSb", "space_group": "Pbca", "property": "the elastic constants, and the bulk, shear and Young's moduli, in a hybrid", "method": {"name": "small strains in a hybrid, starting from the crystal as relaxed in r²SCANh", "program": "dft", "run_in": "r²SCANh", "as_run": ["The DFT code strained the relaxed crystal in r²SCANh. Its stresses are corrected for a coarse k-mesh by runs of r²SCAN."], "in_general": "The crystal is strained slightly along each independent direction, in the hybrid that relaxed it and its own magnetic order. Each cell's atoms are relaxed on a coarse k-mesh, and r²SCAN's change of stress on a fine one corrects for that, except in a magnetic or correlated insulator, or where a strain nearly closes r²SCAN's gap. The moduli are Hill's means at 0 K. The DFT code relaxes the crystal and each strained cell's atoms, and gives the stresses. Our own scripts combine them and fit the constants."}, "notes": ["The DFT code strained the relaxed crystal in r²SCANh. Its stresses are corrected for a coarse k-mesh by runs of r²SCAN."], "structure": {"cell": {"a": 6.527, "b": 8.314, "c": 8.617}, "sites": [["Cd", "8c", 0.0461, 0.121, 0.1336], ["Sb", "8c", 0.1389, 0.5734, 0.8973]], "relaxed_in": "r²SCANh", "starting_structure": "a measured one from the Crystallography Open Database"}, "values": {"bulk_modulus_in_GPa": 47, "shear_modulus_in_GPa": 24, "Young's_modulus_in_GPa": 61}, "notes_on_the_results": {"notes": ["Elastic constants in GPa (atoms relaxed under strains of about 1%, x along a and y in the plane of a and b): C₁₁ = 73.1, C₁₂ = 34.5, C₁₃ = 28.9, C₂₂ = 88.0, C₂₃ = 32.0, C₃₃ = 77.0, C₄₄ = 16.6, C₅₅ = 30.3, C₆₆ = 25.6.", "A polycrystal, by Hill's mean: bulk modulus 47.4 GPa, shear modulus 23.5 GPa, Young's modulus 60.5 GPa, Poisson's ratio 0.29.", "Held at the hybrid's lattice and not its own, and with its atoms relaxed, r²SCAN gives a bulk modulus of 47.6 GPa and a shear modulus of 21.8 GPa."]}, "run_times": {"this_calculation": ["r²SCAN relaxation in a fixed cell for the elastic constants, 7 runs (16 atoms, 120 k-points): from 57 s to 2.4 min (both of those: 5 steps) on 16 vCPUs, summing to 10 min.", "r²SCANh relaxation in a fixed cell for the elastic constants, 6 runs (16 atoms, 8 k-points): from 5.0 min to 10 min (both of those: 7 steps) on 16 vCPUs, summing to 49 min.", "r²SCAN single point for the elastic constants, 6 runs (16 atoms, 8 k-points): 7 to 24 s each on 4 vCPUs, summing to 2.0 min.", "r²SCAN single point for the elastic constants, 6 runs (16 atoms, 120 k-points): 9 to 14 s each on 16 vCPUs (AMD EPYC), summing to 69 s.", "Together these used 16 vCPU-hours."]}}